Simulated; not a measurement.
{"formula": "La2MnPd3As4", "space_group": "P-4m2", "property": "electric field gradients and quadrupole couplings", "method": {"name": "r²SCAN", "program": "dft", "known_error": "In our tests on 74 crystals, none a known magnet or with a U, 83 quadrupole couplings lay typically 10% from the measured ones, but small ones can be far off, and in four salts with nearly degenerate d orbitals Fe's Mössbauer splittings were mostly 1.6 to 3 times too large."}, "notes": ["The gradients are for atoms at rest. Vzz is the tensor's principal value of largest size. A coupling is the size of eQVzz/h, for the isotope's tabulated quadrupole moment Q (Stone, IAEA, INDC(NDS)-0833, 2021). A site's number counts its element's sites in the structure's order.", "The gradients are those of the magnetic state, whose order, uneven filling of the orbitals or slight distortion can give a site a gradient or an asymmetry that the structure's symmetry forbids. Where it makes a site's atoms differ, the largest is given. An NQR line leaves out the hyperfine field of that order, which would split it.", "The remaining notes are on the crystal's structure and ground state.", "r²SCAN can give a metal moments that are too large, or that the real one lacks, and can choose the wrong order."], "caution": "Some of these results are doubtful; see the notes after them.", "values": {"sites": {"La": {"Vzz_1e21_V_per_m2": -0.7, "asymmetry": 0.91, "isotope": "139La", "quadrupole_coupling_size_MHz": 3.5, "highest_NQR_line_MHz": 0.683}, "Mn": {"Vzz_1e21_V_per_m2": 0.3, "asymmetry": 0.0, "isotope": "55Mn", "quadrupole_coupling_size_MHz": 2.37, "highest_NQR_line_MHz": 0.712}, "Pd1": {"Vzz_1e21_V_per_m2": null}, "Pd2": {"Vzz_1e21_V_per_m2": null}, "As1": {"Vzz_1e21_V_per_m2": -11.6, "asymmetry": 0.0, "Vzz_axis": "along c", "isotope": "75As", "quadrupole_coupling_size_MHz": 87.1, "highest_NQR_line_MHz": 43.5}, "As2": {"Vzz_1e21_V_per_m2": -13.6, "asymmetry": 0.0, "Vzz_axis": "along c", "isotope": "75As", "quadrupole_coupling_size_MHz": 102, "highest_NQR_line_MHz": 51.2}, "As3": {"Vzz_1e21_V_per_m2": -4.06, "asymmetry": 0.44, "Vzz_axis": "at right angles to c", "isotope": "75As", "quadrupole_coupling_size_MHz": 30.6, "highest_NQR_line_MHz": 15.8}}}, "structure": {"cell": {"a": 4.416, "c": 10.185}, "sites": [["La", "2g", 0, 0.5, 0.2586], ["Mn", "1a", 0, 0, 0], ["Pd", "1b", 0.5, 0.5, 0], ["Pd", "2g", 0, 0.5, 0.6182], ["As", "1c", 0.5, 0.5, 0.5], ["As", "1d", 0, 0, 0.5], ["As", "2g", 0, 0.5, 0.8653]], "relaxed_in": "r²SCAN", "starting_structure": "a calculated one from the Alexandria database"}, "ground_state": {"method": "r²SCAN", "program": "dft", "energy_above_hull_meV_per_atom": 34, "magnetic_order": "antiferromagnetic"}, "notes_on_the_results": {"notes": ["In 10²¹ V/m², Vzz comes out as +0.18 (asymmetry 0.00) at Pd1 and −2.14 (asymmetry 0.49) at Pd2. That isn't given as a value, since it's what is left of large parts that cancel, on which our codes have disagreed.", "By Löwdin's projections, As1's p orbital along the axis of Vzz holds 1.31 electrons, and the two across it 1.13 each on average; As2's p orbital along the axis of Vzz holds 1.32 electrons, and the two across it 1.12 each on average; As3's p orbital along the axis of Vzz holds 1.37 electrons, and the two across it 1.31 each on average. These counts move charge from anions to cations, so they compare only between sites with like neighbours, and to about 0.03 electron. In our tests such counts followed large changes of a gradient, but not always those of about 10%.", "At La and Mn, a coarser mesh of k-points may change the gradient by up to a quarter, or by 0.04 × 10²¹ V/m² where it is small.", "Where the asymmetry is near 1, Vzz's sign and axis say little."]}, "run_times": {"this_property": ["r²SCAN single point with electric field gradients, 2 runs (20 atoms, spin-polarised): 33 s (243 k-points) and 89 s (512 k-points) on 16 vCPUs (AMD EPYC).", "r²SCAN single point (20 atoms, 243 k-points, spin-polarised): 47 s on 16 vCPUs (AMD EPYC).", "Together these used 45 vCPU-minutes."]}}